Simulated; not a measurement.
{"formula": "C15H20O4", "space_group": "P2_1", "property": "orbital make-up of the electronic states", "method": {"name": "r²SCAN+rVV10, with Löwdin's projections of the states", "program": "our DFT code", "known_error": "In our tests on 61 crystals, our DFT code and VASP agreed within 0.05 eV on a centre and 1 point on a share nine times in ten, but another choice of orbitals often changes a share by 10 to 60% of itself, and typically moves a centre by 0.1 eV, or by 0.3 for an early metal's d and 0.7 for a metal's p."}, "notes": ["Our DFT code projects the states on free atoms' orbitals, made orthogonal by Löwdin's method, and our own script averages over energy, so counts and shares are approximate.", "A shell's centre is the mean energy of the middle 80% of its filled states, over all its element's atoms, and its marks are the means around their 10% and 90% points. Its count includes its share of the bonds, so a formally empty shell has one too.", "What a shell has below the lowest energy that is counted, as in the 2s bands of N, O and F, is left out, so its count can be short.", "Energies are from the valence-band top, and states are counted down to −12 eV. A shell may have gaps between its marks, so its centre is a mean and needn't be a level. Weight in a distant band can pull a mark far out, and the centre too.", "The shares of the highest filled and the lowest empty state are means over any states that are degenerate with them. Those within 0.3 eV can differ, since a flatter band nearby can outweigh that state.", "The rest of the states lies in shells that aren't named, such as most elements' outer s, or in no orbital, as between the atoms.", "The remaining notes are on the crystal's structure and ground state.", "In a crystal of molecules, the gap in r²SCAN+rVV10 was typically 35 to 45% narrower than by G₀W₀ in our tests."], "structure": {"cell": {"a": 7.321, "b": 12.657, "c": 8.013, "beta": 117.11}, "sites": [["C", "2a", 0.0059, 0, 0.1615], ["C", "2a", 0.0486, 0.391, 0.9095], ["C", "2a", 0.0478, 0.4065, 0.6192], ["C", "2a", 0.0697, 0.3592, 0.0957], ["C", "2a", 0.08, 0.336, 0.7821], ["C", "2a", 0.1547, 0.2271, 0.7828], ["C", "2a", 0.2397, 0.4111, 0.5932], ["C", "2a", 0.3017, 0.2979, 0.5767], ["C", "2a", 0.3515, 0.2288, 0.7547], ["C", "2a", 0.4013, 0.1157, 0.7151], ["C", "2a", 0.451, 0.0388, 0.8765], ["C", "2a", 0.424, 0.6145, 0.3396], ["C", "2a", 0.4756, 0.2933, 0.5268], ["C", "2a", 0.4688, 0.6852, 0.5098], ["C", "2a", 0.47, 0.7761, 0.0726], ["H", "2a", 0.0373, 0.1823, 0.6655], ["H", "2a", 0.0534, 0.8922, 0.879], ["H", "2a", 0.0704, 0.2735, 0.11], ["H", "2a", 0.1826, 0.1859, 0.9118], ["H", "2a", 0.1716, 0.2586, 0.461], ["H", "2a", 0.2134, 0.3908, 0.2056], ["H", "2a", 0.2043, 0.4557, 0.4656], ["H", "2a", 0.2366, 0.8695, 0.5314], ["H", "2a", 0.2635, 0.0865, 0.5943], ["H", "2a", 0.3276, 0.0331, 0.917], ["H", "2a", 0.279, 0.6379, 0.2208], ["H", "2a", 0.3621, 0.4525, 0.71], ["H", "2a", 0.339, 0.6894, 0.5418], ["H", "2a", 0.3295, 0.7787, 0.0881], ["H", "2a", 0.3981, 0.1528, 0.368], ["H", "2a", 0.4045, 0.5336, 0.3755], ["H", "2a", 0.4729, 0.9603, 0.8325], ["H", "2a", 0.4075, 0.5608, 0], ["H", "2a", 0.4383, 0.7297, 0.9475], ["H", "2a", 0.4968, 0.3563, 0.9541], ["O", "2a", 0.003, 0.5096, 0.6733], ["O", "2a", 0.0501, 0.0742, 0.0912], ["O", "2a", 0.1128, 0.8761, 0.5502], ["O", "2a", 0.4339, 0.8736, 0.4794]], "relaxed_in": "r²SCAN+rVV10", "starting_structure": "a measured one from the Crystallography Open Database"}, "values": {"filled_shells": {"C 2p": {"electrons_per_atom": 2.8, "centre_eV": -4.36, "lower_mark_eV": -8.6, "upper_mark_eV": -1.3}, "H 1s": {"electrons_per_atom": 0.7, "centre_eV": -4.61, "lower_mark_eV": -9.9, "upper_mark_eV": -1.8}, "O 2p": {"electrons_per_atom": 4.6, "centre_eV": -3.44, "lower_mark_eV": -7.9, "upper_mark_eV": -0.5}}, "shares_within_0.3_eV_of_the_valence_band_top_percent": {"C 2p": 46, "O 2p": 46, "H 1s": 6, "the rest": 2}, "shares_within_0.3_eV_of_the_conduction_band_bottom_percent": {"C 2p": 65, "O 2p": 23, "H 1s": 7, "the rest": 6}, "shares_of_the_highest_filled_state_percent": {"C 2p": 48, "O 2p": 44, "H 1s": 6, "the rest": 2}, "shares_of_the_lowest_empty_state_percent": {"C 2p": 64, "O 2p": 20, "H 1s": 9, "the rest": 7}}, "ground_state": {"method": "r²SCAN+rVV10", "program": "our DFT code", "energy_above_hull_meV_per_atom": 131, "magnetic_order": "none"}, "notes_on_the_results": {"notes": ["The remaining notes are on the crystal's structure and ground state.", "Its volume ends 7% smaller than in the measured structure from which it began. The calculation leaves out thermal and zero-point expansion."]}, "run_times": {"this_property": ["Our DFT code, r²SCAN+rVV10 single point with density of states (78 atoms, 48 k-points, 360-point k-mesh for the density of states): 2.5 min on 16 vCPUs (AMD EPYC)."]}}